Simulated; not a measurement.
{"material": "amorphous Mo₆₁Cu₂₃Al₁₆", "nominal_atomic_percent": {"Al": 16.0, "Cu": 23.0, "Mo": 61.0}, "how_its_cells_were_made": "The learned potential PET-MAD-S 1.6 cooled 6 melts of about 100 atoms (starting temperature 2100 to 2400 K) at 25 to 75 K/ps, with its pressure corrected to DFT's, to 45% of their starting temperature, and then to 300 K in a few ps. VASP, in r²SCAN at one k-point, without spin, then relaxed each glass's atoms and volume at 0 K. So fast a quench leaves more disorder than a real glass has, and the composition may really crystallise or unmix.", "cell": "Number 5 of 6. One cell's values scatter about the glass's.", "atoms_in_the_cell": {"Al": 16, "Cu": 22, "Mo": 60}, "structure": {"method": "A learned potential's quench, relaxed in r²SCAN by VASP.", "cubic_cell_side_angstrom": 11.327, "positions_angstrom": {"Al": [[2.3, 5.97, 2.82], [7.48, 4.19, 4.47], [3.82, 4.6, 1.09], [11.01, 0.88, 5.14], [3.72, 1.15, 6.41], [0.43, 0.73, 9.79], [8.68, 3.99, 0.77], [4.67, 9.73, 3.72], [9.59, 8.05, 2.02], [5.16, 0.86, 10.48], [6.66, 0.17, 3.84], [7.15, 6.72, 4.93], [10.68, 7.2, 7.09], [9.48, 10.93, 9.07], [1.46, 1.81, 3.23], [7.12, 7.22, 9.62]], "Cu": [[2.67, 8.44, 4.06], [0.99, 1.0, 0.89], [10.66, 3.17, 6.2], [3.5, 6.4, 7.78], [1.68, 2.16, 5.72], [6.87, 8.45, 3.24], [1.34, 2.94, 10.95], [10.55, 1.18, 7.53], [4.98, 7.66, 4.79], [8.96, 10.72, 4.5], [7.65, 1.3, 8.88], [10.73, 2.89, 1.07], [1.94, 5.96, 0.4], [8.77, 6.32, 0.14], [8.69, 11.18, 6.84], [4.33, 11.23, 8.38], [6.12, 0.94, 1.54], [9.63, 6.74, 9.26], [4.99, 3.33, 10.7], [10.17, 4.75, 7.97], [7.22, 2.32, 11.07], [1.52, 3.82, 1.86]], "Mo": [[0.4, 7.17, 4.55], [3.51, 3.73, 3.81], [5.44, 2.61, 8.11], [7.02, 9.34, 5.72], [1.8, 8.26, 6.59], [6.3, 5.45, 0.36], [8.3, 10.33, 1.97], [1.33, 6.76, 9.17], [5.59, 5.08, 8.71], [11.22, 9.75, 3.6], [5.69, 7.79, 7.35], [4.05, 9.67, 6.27], [5.39, 5.18, 6.1], [10.33, 0.62, 2.52], [5.4, 5.62, 3.2], [10.79, 5.56, 2.11], [1.58, 11.12, 7.5], [2.31, 10.51, 2.16], [1.13, 8.1, 2.02], [2.06, 10.86, 4.87], [3.37, 3.85, 6.93], [6.31, 0.63, 6.48], [4.28, 6.64, 10.37], [2.71, 4.55, 9.51], [0.98, 3.0, 8.3], [4.17, 7.69, 1.73], [9.92, 2.7, 9.67], [4.66, 10.29, 1.19], [8.46, 1.9, 5.19], [5.99, 3.41, 2.17], [0.95, 4.42, 4.51], [3.0, 6.17, 5.29], [8.66, 8.68, 7.81], [11.0, 4.9, 10.6], [8.18, 5.85, 2.67], [2.4, 8.54, 11.15], [11.21, 10.0, 0.49], [10.91, 9.79, 6.42], [7.95, 4.41, 9.44], [8.2, 2.05, 2.59], [4.08, 0.99, 3.61], [7.98, 6.15, 7.26], [6.7, 7.93, 0.83], [9.32, 8.1, 4.76], [5.13, 9.16, 10.27], [9.7, 5.41, 5.25], [9.45, 0.79, 0.13], [3.54, 1.82, 1.22], [7.97, 3.3, 7.14], [10.18, 3.41, 3.52], [6.7, 10.15, 8.39], [3.03, 1.92, 9.32], [3.22, 8.92, 8.62], [2.67, 10.94, 10.55], [5.48, 2.7, 5.02], [7.27, 10.74, 10.98], [8.97, 8.98, 10.74], [0.31, 9.19, 9.1], [11.12, 7.39, 11.22], [1.18, 5.33, 6.91]]}}, "density": {"method": "The volume that VASP's r²SCAN gave after the learned potential's quench.", "known_error": "Against 31 measured amorphous metals it was 3% high on average, and its root-mean-square error in a change was 9%.", "g_per_cm3": 8.67}, "resistivity": {"method": "Calculated by the Kubo–Greenwood formula, in r²SCAN without spin, by our plane-wave PAW DFT code, at 500 eV on a shifted 3×3×3 mesh. The formula's delta function is broadened to a half-width of 0.1 eV at 1/e of its height. The conductivity is averaged over the axes. The structure is VASP's relaxed one, with no thermal motion, so the temperature enters only by the Fermi function. Spin–orbit coupling, localisation beyond the cell, and a real sample's impurities, voids and surfaces are left out.", "known_error": "It narrowly missed our bar on 93 measured amorphous metals with under 40% of Mn, Fe and Co. It was about 10% low on average, and the root-mean-square error of the logarithm was 26% (32% among films), against 53% for one constant. By a split made afterwards, the 71 that are based on transition metals give 21% against 28%, with 83% of clearly different pairs in the right order, where our bar is 85%. All ten that measure over 300 µΩ cm came out at 0.4 to 0.7 of that. Only one of the 93 held nitrogen, and none was a boride or phosphide of an early transition metal.", "cautions": ["Some of these results are doubtful; see the notes after them."], "at_300_k_microohm_cm": 154.0, "at_other_broadenings_microohm_cm": {"0.05 eV": 155.0, "0.2 eV": 147.0, "0.4 eV": 137.0}, "notes_on_the_results": {"cautions": ["In this cell, the program found no broadening at which the conductivity is level at 300 K.", "Among the checked alloys that were calculated at 100 to 200 µΩ cm, one constant did as well as this method (22%), so a small difference from another such alloy may not be real."]}}, "density_of_states": {"method": "Our sums over the same levels, in r²SCAN without spin, by our plane-wave PAW DFT code, each broadened by exp(−x²/s²) with s = 0.15 eV, and counting both spins.", "known_error": "It wasn't checked against measurements. A measured Sommerfeld coefficient is larger than the bare one, by the electrons' coupling to vibrations and spins.", "at_the_fermi_level_per_ev_and_atom": 0.63}, "run_times": ["r²SCAN ground state and Kubo–Greenwood sums in our DFT code (98 atoms): 198 s on 16 vCPUs (AMD EPYC)."]}